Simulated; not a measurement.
{"formula": "Fe10OF19", "space_group": "Amm2", "property": "Bader charges", "method": {"name": "r²SCAN+U (U = 2.5 eV on Fe), with Bader's analysis of the density", "program": "our DFT code", "known_error": "In our tests on over 100 crystals, our DFT code's and VASP's mean charges of an element differed by 0.01 e in the median, and by about 0.3 e at most, in perchlorates, where our DFT code's match a calculation with all the electrons."}, "notes": ["Sites are numbered by element in the order of the structure's list, and are given only where an element's atoms differ by 0.05 e or more.", "A Bader charge is not an oxidation state: in a salt it's usually smaller, and in an alloy it also counts how the atoms share the space.", "Our own script averages the atoms' charges, and gives any maximum of the density on a bond between two like atoms of a non-metal or metalloid to those atoms.", "The remaining notes are on the crystal's structure and ground state.", "In our tests on five chlorides and bromides, the gap in r²SCAN with a U was up to 1.5 eV too narrow. We have tested no fluoride, whose gap may be several eV too narrow.", "r²SCAN+U can choose the wrong magnetic order, or give one to a crystal that really has none."], "structure": {"cell": {"a": 3.253, "b": 6.693, "c": 33.291}, "sites": [["Fe", "2a", 0, 0, 0], ["Fe", "2a", 0, 0, 0.1952], ["Fe", "2a", 0, 0, 0.3966], ["Fe", "2a", 0, 0, 0.5975], ["Fe", "2a", 0, 0, 0.798], ["Fe", "2b", 0.5, 0, 0.0895], ["Fe", "2b", 0.5, 0, 0.2961], ["Fe", "2b", 0.5, 0, 0.4967], ["Fe", "2b", 0.5, 0, 0.6976], ["Fe", "2b", 0.5, 0, 0.8989], ["O", "2a", 0, 0, 0.0587], ["F", "2a", 0, 0, 0.1346], ["F", "2a", 0, 0, 0.2553], ["F", "2a", 0, 0, 0.3365], ["F", "2a", 0, 0, 0.4566], ["F", "2a", 0, 0, 0.5383], ["F", "2a", 0, 0, 0.6569], ["F", "2a", 0, 0, 0.7376], ["F", "2a", 0, 0, 0.8578], ["F", "2a", 0, 0, 0.9392], ["F", "4e", 0.5, 0.201, 0.1957], ["F", "4e", 0.5, 0.2013, 0.397], ["F", "4e", 0.5, 0.2014, 0.7967], ["F", "4e", 0.5, 0.204, 0.997], ["F", "4e", 0.5, 0.2068, 0.5988]], "relaxed_in": "r²SCAN+U (U = 2.5 eV on Fe)", "starting_structure": "a calculated one from the Materials Project"}, "values": {"mean_charges_e": {"Fe": 1.65, "O": -1.22, "F": -0.8}, "charges_of_unlike_sites_e": {"Fe1": 1.59, "Fe2": 1.61, "Fe3": 1.61, "Fe4": 1.61, "Fe5": 1.61, "Fe6": 2.01, "Fe7": 1.61, "Fe8": 1.61, "Fe9": 1.61, "Fe10": 1.61}, "mean_basin_volumes_Å3": {"Fe": 9.5, "O": 14.1, "F": 13.3}}, "ground_state": {"method": "r²SCAN+U", "program": "our DFT code", "energy_above_hull_meV_per_atom": 10, "magnetic_order": "ferrimagnetic"}, "run_times": {"this_property": ["Our DFT code, r²SCAN+U single point with Bader charges (30 atoms, 120 k-points, spin-polarised): 1.9 min on 16 vCPUs (AMD EPYC)."]}}